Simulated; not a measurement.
{"formula": "Sr2V2O7", "space_group": "P-1", "property": "electronic permittivity and Born charges", "method": {"name": "HSE06 perturbation theory, with the ions held, on the structure from r²SCAN", "program": "dft", "known_error": "In our tests of HSE06 on 19 crystals without moments, the electronic permittivity was typically 2% from the measured one, and at worst 35% too low."}, "notes": ["The indices and the reflectance, at normal incidence, hold well below the gap and above the vibrations, and the polarisability is by Clausius and Mossotti's relation. A single permittivity is a mean over directions, and the single index and the reflectance follow from the mean electronic permittivity. The principal indices are listed lowest first, and the birefringence is their spread.", "Tensors have x along a and y in the plane of a and b, and a Born tensor is that of the atom at its site's listed position, with a row for each direction of the field. An element's sites are numbered in the structure's order.", "The structure's stability wasn't tested in HSE06.", "The remaining notes are on the crystal's structure and ground state.", "A crystal with this formula and space group has been made, but this one began from another, predicted structure, and needn't have the same arrangement of atoms.", "In our tests on thirteen oxides of pentavalent V, the gap in r²SCAN was from 13% narrower than the measured one to 30% wider, and more often wider."], "caution": "The crystal's structure or ground state is in some doubt; see the notes after the results.", "values": {"electronic_permittivity": 3.49, "refractive_index": 1.87, "principal_refractive_indices": [1.806, 1.851, 1.944], "birefringence": 0.138, "reflectance_below_the_gap": 0.092, "electronic_polarisability_Å3_per_formula_unit": 17.1, "electronic_permittivity_tensor": [[3.61, -0.11, -0.19], [-0.11, 3.49, 0.08], [-0.19, 0.08, 3.36]], "born_charges_e": [{"site": "Sr1", "mean": 2.76, "tensor": [[2.6, 0.05, 0.15], [-0.13, 3.05, -0.03], [0.32, -0.04, 2.65]]}, {"site": "Sr2", "mean": 2.8, "tensor": [[2.85, 0.15, 0.01], [0.26, 2.66, 0.07], [-0.11, -0.19, 2.89]]}, {"site": "V1", "mean": 4.26, "tensor": [[5.19, -0.53, -0.88], [-0.79, 4.08, 0.15], [-1.33, 0.62, 3.53]]}, {"site": "V2", "mean": 3.75, "tensor": [[3.89, -0.46, -0.37], [-0.19, 3.87, 0.21], [0.02, -0.03, 3.51]]}, {"site": "O1", "mean": -2.1, "tensor": [[-2.56, 0.89, 0.82], [0.93, -1.34, 0.02], [0.8, -0.02, -2.4]]}, {"site": "O2", "mean": -1.85, "tensor": [[-1.39, -0.62, 0.88], [-0.54, -1.75, 0.81], [0.66, 0.82, -2.41]]}, {"site": "O3", "mean": -1.89, "tensor": [[-2.62, 0.92, -0.93], [0.9, -1.42, 0.47], [-0.98, 0.47, -1.63]]}, {"site": "O4", "mean": -1.7, "tensor": [[-1.14, -0.25, -0.49], [-0.43, -2.16, -1.01], [-0.56, -1.04, -1.82]]}, {"site": "O5", "mean": -1.93, "tensor": [[-2.26, -0.94, 0.55], [-0.6, -2.43, 0.79], [0.7, 0.76, -1.09]]}, {"site": "O6", "mean": -1.93, "tensor": [[-1.65, -0.79, -0.46], [-0.98, -2.54, -0.74], [-0.4, -0.6, -1.6]]}, {"site": "O7", "mean": -2.18, "tensor": [[-2.9, 1.59, 0.73], [1.57, -2.03, -0.74], [0.88, -0.76, -1.61]]}]}, "structure": {"cell": {"a": 6.844, "b": 7.13, "c": 7.233, "alpha": 88.55, "beta": 63.9, "gamma": 84.57}, "sites": [["Sr", "2i", 0.2142, 0.4235, 0.2256], ["Sr", "2i", 0.2486, 0.8496, 0.8225], ["V", "2i", 0.2193, 0.9405, 0.3467], ["V", "2i", 0.3191, 0.3382, 0.7292], ["O", "2i", 0.0319, 0.9031, 0.6233], ["O", "2i", 0.1496, 0.212, 0.9305], ["O", "2i", 0.1827, 0.4378, 0.599], ["O", "2i", 0.2351, 0.7798, 0.1798], ["O", "2i", 0.3848, 0.1087, 0.2311], ["O", "2i", 0.3891, 0.5122, 0.8412], ["O", "2i", 0.448, 0.8088, 0.4254]], "relaxed_in": "r²SCAN", "starting_structure": "a guess, made by putting other elements into another crystal's structure, and relaxing or resizing it with learned potentials"}, "ground_state": {"method": "r²SCAN", "program": "dft", "energy_above_hull_meV_per_atom": 14, "magnetic_order": "none"}, "notes_on_the_results": {"notes": ["The remaining notes are on the crystal's structure and ground state.", "The crystal lies 14 meV per atom above another structure of this formula, in space group P4_1."]}, "run_times": {"this_property": ["HSE06 single point (22 atoms, 8 k-points): 29 s on 16 vCPUs (Intel Xeon).", "HSE06 DFPT permittivity and Born charges with their ground state (22 atoms, 8 k-points, further k-points of its own for the field's response): 2.5 min on 16 vCPUs (Intel Xeon).", "Together these used 47 vCPU-minutes."]}}